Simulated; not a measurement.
{"formula": "PtCu3Au4", "space_group": "C2/m", "property": "Mössbauer parameters", "of": {"nucleus": "197Au"}, "method": {"name": "r²SCAN", "program": "dft", "known_error": "Those of linear gold(I) were 11 to 38% too small, and those of square-planar gold(III) up to 1.9 mm/s off, most of all where the measured one is near zero."}, "notes": ["Spin–orbit coupling is left out, which can move the gradients at and beside Pt and Au. In our tests it moved some heavy elements' by next to nothing, and Bi's in Bi₂Se₃ by over half."], "structure": {"cell": {"a": 18.276, "b": 2.865, "c": 4.813, "beta": 105.01}, "sites": [["Pt", "2a", 0, 0, 0], ["Cu", "2d", 0, 0.5, 0.5], ["Cu", "4i", 0.2503, 0, 0.2521], ["Au", "4i", 0.1284, 0, 0.4725], ["Au", "4i", 0.3691, 0, 0.0277]], "relaxed_in": "r²SCAN", "starting_structure": "a calculated one from the Alexandria database"}, "values": {"sites": {"Au1": {"isomer_shift_mm_per_s": null, "quadrupole_splitting_mm_per_s": 0.83, "Vzz_1e21_V_per_m2": 7.24, "asymmetry": 0.7, "Vzz_axis": "at 53° to its shortest bond (to Cu)"}, "Au2": {"isomer_shift_mm_per_s": null, "quadrupole_splitting_mm_per_s": 0.65, "Vzz_1e21_V_per_m2": 6.11, "asymmetry": 0.22, "Vzz_axis": "towards a neighbouring Cu"}}}, "ground_state": {"method": "r²SCAN", "program": "dft", "energy_above_hull_meV_per_atom": 98, "magnetic_order": "none"}, "notes_on_the_results": {"notes": ["The parameters are for atoms at rest. Velocities are for the γ ray of 77.3 keV. The splitting has the sign of eQVzz, for the ground level's tabulated quadrupole moment Q of +547 mb (Stone, IAEA, INDC(NDS)-0833, 2021). A site's number counts its element's sites in the structure's order.", "At Au1 the isomer shift comes out as +0.48 mm/s.", "At Au2 the isomer shift comes out as +0.47 mm/s.", "By Löwdin's projections in the DFT code, Au1's d orbitals hold 9.75 electrons, and dxy + dx²−y² − (dxz + dyz)/2 − dz² is 0.00, with z along the axis of Vzz; Au2's d orbitals hold 9.74 electrons, and dxy + dx²−y² − (dxz + dyz)/2 − dz² is 0.00, with z along the axis of Vzz. These counts move charge from anions to cations, so they compare only between sites with like neighbours, and to about 0.03 electron. A positive imbalance makes Vzz more positive, but uneven p orbitals, which aren't counted, often outweigh it.", "The isomer shift is against a source in Pt, from the density at the nucleus by a straight line that is fitted to the measured shifts of 12 sites. It misses those by nearly a fifth of their range, so the shift isn't given as a value."]}, "run_times": {"this_property": ["r²SCAN single point with electric field gradients (8 atoms, 3,240 k-points): 95 s on 16 vCPUs (Intel Xeon).", "r²SCAN single point with electric field gradients on a coarser k-mesh as a check (8 atoms, 1,536 k-points): 2.2 min on 4 vCPUs (Intel Xeon).", "r²SCAN single point (8 atoms, 784 k-points): 31 s on 16 vCPUs (Intel Xeon).", "Together these used 43 vCPU-minutes."]}}